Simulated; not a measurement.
{"material": "amorphous SiO₂/largely crystalline HfO₂ with an oxide layer of 50% Gd and 50% Ge", "family": "dipole layers between amorphous silica and largely crystalline hafnia", "design": {"dopant": "Ge", "codopant": "Gd", "share": 50}, "added_cations_1e14_per_cm2": {"Gd": 3.63, "Ge": 3.63}, "method": "Learned potentials made this structure. NEP89 quenched the two films, and PET-MAD relaxed them, and then, with every mass set to 25 u, melted the middle of the stack at 5000 K, held it at 3200 K for 4.5 ps, cooled it to 1400 K in 9 ps and then to 100 K, and relaxed it. r²SCAN in VASP at 420 eV (PAW, Γ point, dipole correction) then relaxed it for up to 12 steps, towards 0.12 eV/Å. Atoms tagged 0 stayed where the potentials put them, and those tagged 2 moved as one body. A threshold shift is the vacuum step of a blank, which is the same stack with a layer of HfO₂, less this stack's. The learned potential is poor for open 4f shells, so it melted Y in place of Gd, and only the DFT relaxation tells the two apart. There Gd is trivalent, with its 4f electrons held in the core, so their levels are left out of the gap. Our DFT code has no PAW file of Eu, Gd or Yb with 4f in the core, so VASP calculated these cells. The undoped ones are our DFT code's.", "check_against_measurements": "This method missed its check: for six elements, differences between mean shifts were 0.32 V off, where 0.25 was allowed and predicting no change gives 0.44. That supports a large change's direction, and not its size. The other quantities are unchecked. Measured with Gd alone, in other stacks: about −0.35 V from a cap of unknown dose, though +0.11 V without the gate's silicon overlayer (Caraveo-Frescas et al., Applied Physics Letters, 2012). No measured shift was compared for Ge.", "limits": "There is no silicon channel, gate metal or fixed charge, and the layer was put at the interface by hand. The potentials have no explicit long-range electrostatics. PET-MAD's energies favour large dipoles more than r²SCAN's do, so it probably exaggerates differences between layers. The slab's free faces can set its gap. The melt's height is fixed by an assumed volume for each oxide, which the added thickness mostly repeats.", "note": "This is one small glass. Its step scatters from glass to glass by 0.6 to 1.2 V, depending on the layer, so only the mean of many is a prediction. A state's shares are of its weight inside VASP's PAW spheres, and another division would give other shares.", "zero_of_the_shifts": "The blank only adds HfO₂ to HfO₂, which should shift nothing, yet its vacuum step lies 0.26 ± 0.05 V from that of the stack with no layer, for an unknown cause. So the zero of these shifts is unsure by about that much, and those from the blank were mostly more negative than the measured ones.", "threshold_shift_of_all_cells_V": {"mean": -0.28, "standard_error": 0.069, "cells": 125, "mean_from_the_stack_with_no_layer": -0.024}, "r2SCAN": {"vacuum_step_hafnia_less_silica_eV": -1.006, "slab_gap_eV": 3.998, "highest_filled_state_shares": {"O": 0.91, "Si": 0.0, "Hf": 0.03, "Ge": 0.02, "Gd": 0.04}, "lowest_empty_state_shares": {"O": 0.46, "Si": 0.06, "Hf": 0.08, "Ge": 0.33, "Gd": 0.07}, "threshold_shift_V": -0.816, "largest_force_left_eV_per_angstrom": 0.184, "dopants": {"Gd": {"effective_coordination_number": 5.39, "oxygen_bond_angstrom": 2.278, "share_of_its_oxygens_on_Si": 0.32, "share_of_its_oxygens_on_Hf": 0.58}, "Ge": {"effective_coordination_number": 4.02, "oxygen_bond_angstrom": 1.78, "share_of_its_oxygens_on_Si": 0.47, "share_of_its_oxygens_on_Hf": 0.35}}, "Si_O_Si_bridges": 42, "oxygens_on_one_Si": 12, "O_O_bonds": 0}, "structure_from_the_learned_potentials": {"cell_angstrom": [10.5, 10.5, 29.0], "elements": "O O Si O O O O O O Si Si Si Si O O Si O Si O O O Si Si O O Si O O Si O O O O Si O Si Si O O Si O O O O O O O O Si O O O Si O O O O Si Si Si Si O Si Si O O O O O Si O O Hf O O Hf O Hf Hf O O O Hf Hf O O Hf O Hf O Hf O O O Hf O Hf O O O O O Hf O O O O O O O O O O O O O O O O Hf O O Hf Hf O O O Hf O O Hf Hf O O O Hf O O Hf Hf O Hf Hf Hf Ge O Ge Ge O O Gd O O Gd O O O O O O Gd Gd O O O Ge", "tags": "1100100101001000111011101110101010011110011010010110010101100001001110102121212121212111222222121111122122221112111121111112112222112222122121221111111111111111111111", "positions_angstrom": [[1.789, 2.206, 14.314], [4.45, 8.34, 9.943], [0.344, 5.976, 6.234], [9.718, 9.804, 5.423], [3.249, 4.425, 9.7], [4.152, 6.838, 7.921], [7.251, 0.693, 5.307], [7.73, 3.542, 11.109], [0.529, 8.757, 7.542], [8.282, 9.97, 10.74], [0.458, 9.596, 8.914], [3.5, 6.407, 6.494], [7.088, 7.488, 12.381], [6.832, 5.11, 6.784], [0.654, 3.058, 7.966], [5.507, 4.121, 6.653], [7.028, 10.31, 9.77], [0.056, 8.072, 13.772], [8.026, 5.504, 9.209], [6.113, 8.684, 7.927], [1.637, 2.513, 10.328], [4.784, 3.906, 9.708], [7.327, 5.021, 10.585], [4.323, 5.068, 6.038], [0.862, 8.166, 12.246], [1.703, 9.49, 11.612], [4.104, 1.508, 13.229], [5.189, 3.599, 8.161], [0.511, 2.099, 9.246], [5.562, 2.706, 5.781], [9.332, 9.073, 14.235], [8.28, 10.356, 7.511], [5.436, 7.555, 12.235], [6.818, 10.139, 8.194], [4.544, 0.043, 5.391], [3.14, 1.346, 14.555], [2.187, 3.953, 10.831], [7.627, 6.148, 11.679], [9.571, 9.481, 9.855], [5.759, 1.071, 5.944], [3.595, 9.379, 7.542], [3.062, 6.704, 11.808], [4.938, 2.732, 10.895], [9.48, 6.137, 7.164], [5.219, 3.823, 13.573], [8.721, 3.647, 7.515], [3.735, 7.748, 5.532], [1.62, 9.237, 9.994], [0.486, 8.895, 5.908], [9.601, 2.283, 9.972], [10.094, 6.574, 13.328], [1.92, 6.02, 6.712], [4.563, 8.34, 8.346], [9.697, 2.748, 12.724], [1.916, 9.595, 5.463], [5.73, 5.08, 10.296], [0.292, 7.362, 5.338], [4.05, 7.968, 11.452], [4.423, 2.905, 12.461], [8.717, 0.44, 6.039], [3.476, 9.358, 5.913], [0.119, 4.393, 5.756], [10.071, 3.192, 6.75], [8.871, 2.406, 11.414], [9.642, 1.796, 6.038], [0.574, 0.648, 8.538], [3.267, 9.281, 12.008], [0.956, 0.185, 12.304], [8.426, 0.808, 11.681], [8.234, 5.179, 7.652], [7.808, 8.773, 11.729], [5.866, 0.78, 7.54], [6.758, 5.898, 22.166], [8.502, 5.469, 18.01], [5.009, 7.011, 21.875], [6.733, 6.69, 17.883], [6.757, 4.525, 23.638], [5.082, 4.269, 19.553], [1.511, 3.234, 23.266], [5.301, 8.0, 18.612], [3.26, 4.525, 23.637], [6.791, 0.005, 19.907], [8.509, 8.484, 23.262], [3.295, 1.806, 18.128], [1.512, 9.74, 21.679], [3.257, 3.161, 19.642], [8.508, 4.194, 19.599], [10.336, 3.137, 19.573], [3.258, 5.898, 22.164], [3.258, 9.775, 23.638], [10.259, 0.651, 22.162], [10.259, 4.528, 23.639], [3.259, 2.084, 23.693], [6.759, 7.334, 23.691], [1.567, 9.771, 19.565], [1.51, 4.489, 21.682], [10.044, 6.824, 18.162], [10.22, 5.668, 19.999], [2.672, 8.428, 17.171], [8.574, 3.007, 17.815], [3.585, 4.763, 15.632], [8.507, 4.489, 21.683], [8.509, 3.234, 23.266], [0.091, 8.514, 19.088], [10.259, 2.086, 23.69], [3.258, 7.334, 23.689], [5.009, 1.763, 21.876], [10.259, 7.337, 23.69], [7.335, 7.292, 13.957], [1.223, 8.241, 14.826], [1.598, 0.575, 18.022], [8.507, 9.739, 21.678], [9.648, 4.429, 15.59], [10.321, 0.383, 20.064], [4.849, 0.422, 18.013], [1.623, 3.168, 17.659], [8.508, 7.014, 21.874], [3.235, 5.669, 20.035], [6.732, 5.618, 19.958], [5.182, 3.638, 15.819], [3.273, 0.513, 20.014], [8.19, 7.828, 18.872], [10.333, 1.715, 17.93], [6.759, 0.648, 22.165], [1.469, 5.933, 18.04], [6.777, 3.041, 19.711], [10.258, 9.777, 23.632], [1.51, 8.484, 23.262], [5.009, 9.736, 21.681], [1.51, 1.766, 21.875], [8.699, 9.614, 19.543], [1.503, 4.359, 19.466], [5.01, 4.487, 21.68], [6.76, 2.084, 23.692], [6.76, 9.775, 23.637], [5.01, 8.482, 23.264], [3.101, 8.44, 19.781], [8.509, 1.765, 21.874], [3.259, 0.649, 22.166], [3.389, 6.978, 18.41], [1.509, 7.014, 21.874], [4.882, 9.674, 19.566], [10.258, 5.9, 22.166], [5.01, 3.233, 23.264], [1.156, 6.182, 12.427], [7.043, 2.578, 15.829], [8.174, 3.938, 16.283], [2.806, 8.662, 15.453], [3.858, 1.989, 15.885], [5.03, 3.061, 17.8], [1.296, 4.016, 15.532], [6.966, 8.131, 16.452], [9.558, 7.31, 16.269], [4.019, 5.861, 13.762], [4.892, 5.642, 18.025], [6.739, 5.074, 16.259], [10.295, 1.765, 16.013], [0.992, 5.044, 11.1], [3.037, 3.766, 12.212], [2.826, 10.327, 14.928], [10.343, 1.128, 13.929], [6.812, 1.543, 18.008], [8.731, 0.339, 17.987], [1.866, 5.504, 13.857], [4.046, 7.703, 14.799], [8.24, 7.952, 15.31]]}, "structure_after_r2SCAN": {"cell_angstrom": [10.5, 10.5, 29.0], "elements": "O O Si O O O O O O Si Si Si Si O O Si O Si O O O Si Si O O Si O O Si O O O O Si O Si Si O O Si O O O O O O O O Si O O O Si O O O O Si Si Si Si O Si Si O O O O O Si O O Hf O O Hf O Hf Hf O O O Hf Hf O O Hf O Hf O Hf O O O Hf O Hf O O O O O Hf O O O O O O O O O O O O O O O O Hf O O Hf Hf O O O Hf O O Hf Hf O O O Hf O O Hf Hf O Hf Hf Hf Ge O Ge Ge O O Gd O O Gd O O O O O O Gd Gd O O O Ge", "tags": "1100100101001000111011101110101010011110011010010110010101100001001110102121212121212111222222121111122122221112111121111112112222112222122121221111111111111111111111", "positions_angstrom": [[1.912, 2.155, 14.153], [4.479, 8.358, 9.933], [0.344, 5.976, 6.234], [9.718, 9.804, 5.423], [3.26, 4.422, 9.676], [4.152, 6.838, 7.921], [7.251, 0.693, 5.307], [7.738, 3.55, 11.099], [0.529, 8.757, 7.542], [8.296, 9.99, 10.733], [0.458, 9.596, 8.914], [3.5, 6.407, 6.494], [7.117, 7.507, 12.349], [6.832, 5.11, 6.784], [0.654, 3.058, 7.966], [5.507, 4.121, 6.653], [7.038, 10.32, 9.766], [0.14, 8.045, 13.774], [8.02, 5.502, 9.202], [6.113, 8.684, 7.927], [1.66, 2.505, 10.313], [4.794, 3.909, 9.69], [7.327, 5.023, 10.579], [4.323, 5.068, 6.038], [0.944, 8.194, 12.264], [1.743, 9.502, 11.569], [4.215, 1.436, 13.104], [5.189, 3.599, 8.161], [0.524, 2.097, 9.242], [5.562, 2.706, 5.781], [9.404, 9.07, 14.162], [8.28, 10.356, 7.511], [5.465, 7.588, 12.225], [6.818, 10.139, 8.194], [4.544, 0.043, 5.391], [3.249, 1.294, 14.426], [2.224, 3.933, 10.822], [7.633, 6.166, 11.648], [9.578, 9.489, 9.849], [5.759, 1.071, 5.944], [3.595, 9.379, 7.542], [3.107, 6.726, 11.776], [4.984, 2.696, 10.807], [9.48, 6.137, 7.164], [5.344, 3.748, 13.476], [8.721, 3.647, 7.515], [3.735, 7.748, 5.532], [1.635, 9.198, 9.961], [0.486, 8.895, 5.908], [9.607, 2.303, 9.945], [10.198, 6.553, 13.303], [1.92, 6.02, 6.712], [4.563, 8.34, 8.346], [9.758, 2.784, 12.67], [1.916, 9.595, 5.463], [5.726, 5.082, 10.308], [0.292, 7.362, 5.338], [4.085, 7.997, 11.436], [4.512, 2.856, 12.378], [8.717, 0.44, 6.039], [3.476, 9.358, 5.913], [0.119, 4.393, 5.756], [10.071, 3.192, 6.75], [8.892, 2.428, 11.391], [9.642, 1.796, 6.038], [0.574, 0.648, 8.538], [3.306, 9.31, 11.978], [0.998, 0.237, 12.172], [8.46, 0.83, 11.666], [8.234, 5.179, 7.652], [7.831, 8.794, 11.717], [5.866, 0.78, 7.54], [6.985, 5.814, 21.934], [8.706, 5.39, 17.82], [5.236, 6.928, 21.643], [6.922, 6.61, 17.752], [6.984, 4.442, 23.406], [5.291, 4.177, 19.351], [1.738, 3.151, 23.034], [5.478, 7.904, 18.448], [3.487, 4.442, 23.405], [7.012, -0.088, 19.684], [8.737, 8.401, 23.03], [3.5, 1.73, 17.974], [1.739, 9.656, 21.447], [3.486, 3.098, 19.477], [8.72, 4.123, 19.4], [10.542, 3.078, 19.417], [3.485, 5.814, 21.932], [3.486, 9.692, 23.406], [10.486, 0.568, 21.93], [10.486, 4.444, 23.407], [3.486, 2.001, 23.461], [6.986, 7.251, 23.459], [1.813, 9.648, 19.3], [1.738, 4.406, 21.45], [10.236, 6.753, 17.986], [10.432, 5.6, 19.785], [2.716, 8.489, 17.218], [8.796, 2.941, 17.65], [3.8, 4.715, 15.551], [8.734, 4.406, 21.451], [8.737, 3.15, 23.034], [0.281, 8.442, 18.896], [10.486, 2.003, 23.458], [3.485, 7.25, 23.457], [5.236, 1.679, 21.644], [10.486, 7.254, 23.458], [7.374, 7.286, 13.915], [1.281, 8.25, 14.852], [1.812, 0.53, 17.831], [8.735, 9.656, 21.446], [9.824, 4.446, 15.436], [10.568, 0.304, 19.834], [5.029, 0.325, 17.808], [1.839, 3.097, 17.556], [8.736, 6.93, 21.642], [3.433, 5.601, 19.827], [6.949, 5.551, 19.748], [5.365, 3.57, 15.673], [3.484, 0.429, 19.795], [8.407, 7.735, 18.71], [10.553, 1.652, 17.826], [6.986, 0.565, 21.934], [1.67, 5.865, 17.843], [6.992, 2.983, 19.505], [10.486, 9.694, 23.4], [1.737, 8.401, 23.03], [5.236, 9.652, 21.449], [1.738, 1.682, 21.643], [8.939, 9.527, 19.335], [1.719, 4.296, 19.274], [5.237, 4.404, 21.448], [6.987, 2.001, 23.46], [6.987, 9.692, 23.405], [5.237, 8.398, 23.032], [3.343, 8.348, 19.666], [8.736, 1.682, 21.642], [3.486, 0.565, 21.934], [3.595, 6.91, 18.268], [1.736, 6.931, 21.642], [5.096, 9.594, 19.36], [10.485, 5.816, 21.934], [5.237, 3.15, 23.032], [1.272, 6.198, 12.413], [7.244, 2.54, 15.654], [8.371, 3.908, 16.138], [2.857, 8.678, 15.478], [4.002, 1.946, 15.733], [5.227, 2.966, 17.628], [1.454, 3.938, 15.442], [7.072, 8.15, 16.394], [9.644, 7.284, 16.132], [4.179, 5.873, 13.723], [5.085, 5.564, 17.866], [6.909, 5.025, 16.132], [10.522, 1.799, 15.912], [1.051, 5.033, 11.112], [3.131, 3.743, 12.17], [2.908, 10.289, 14.822], [10.386, 1.111, 13.849], [7.025, 1.433, 17.798], [8.98, 0.254, 17.788], [2.013, 5.519, 13.832], [4.102, 7.658, 14.918], [8.314, 7.965, 15.229]]}, "run_times": ["melt and quench of 2 cells with the learned potential PET-MAD, 64 runs (166 atoms): 2,104 to 4,694 s each on 4 vCPUs (AMD EPYC, Intel Xeon).", "r²SCAN relaxation in VASP, 128 runs (166 atoms): 551 to 18,823 s each on 16 vCPUs (AMD EPYC, Intel Xeon).", "HSE06 single point in VASP, 4 runs (166 atoms): 1,430 to 2,333 s each on 16 vCPUs (AMD EPYC, Intel Xeon)."]}